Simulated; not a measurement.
{"formula": "Ag2Cd3P10", "space_group": "R3m", "property": "refractive index and optical absorption", "method": {"name": "r²SCAN by independent particles, moved to HSE06's gap, without excitons, local fields, phonons or spin–orbit coupling", "program": "dft", "known_error": "In our tests on 54 crystals with direct gaps over 1.2 eV, it missed the refractive index measured below the gap by 3% on average, while Abbe numbers were about a quarter too high, and absorption near the edge was often only half the measured."}, "notes": ["The onsets share the error of HSE06's gap. In our tests on 80 compounds of Cu or Ag, HSE06 missed the measured gap by 0.35 eV on average, and was usually too narrow.", "Coordinates of k are in the reciprocal axes of the conventional cell.", "The remaining notes are on the crystal's structure and ground state.", "The gap in r²SCAN is typically 20 to 30% too narrow, by our tests."], "caution": "Some of these results are doubtful; see the notes after them.", "values": {"refractive_index_at_long_wavelengths": 3.25, "electronic_permittivity": 10.6, "refractive_index_at_589_nm": 3.92, "refractive_index_at_589_nm_by_polarisation": {"across c": 3.94, "along c": 3.86}, "birefringence_at_long_wavelengths": 0.032, "birefringence_at_589_nm": 0.081, "abbe_number": null, "onset_of_direct_absorption_at_1_per_μm_eV": 1.71, "onset_above_band_gap_eV": 0.18, "onset_of_direct_absorption_at_10_per_μm_eV": 2.21, "direct_absorption_at_589_nm_per_μm": 6.6, "efficiency_of_an_ideal_solar_cell_0.5_μm_thick_by_direct_absorption_percent": 24.7}, "structure": {"cell": {"a": 7.642, "c": 18.471}, "sites": [["Ag", "3a", 0, 0, 0], ["Ag", "3a", 0, 0, 0.4004], ["Cd", "9b", 0.1288, 0.8712, 0.8713], ["P", "3a", 0, 0, 0.5343], ["P", "9b", 0.1598, 0.8402, 0.7293], ["P", "9b", 0.1773, 0.8227, 0.2408], ["P", "9b", 0.1782, 0.8218, 0.3592]], "relaxed_in": "r²SCAN", "starting_structure": "a guess, made by putting other elements into another crystal's structure, and relaxing or resizing it with learned potentials"}, "ground_state": {"method": "r²SCAN", "program": "dft", "energy_above_hull_meV_per_atom": 0, "magnetic_order": "none"}, "notes_on_the_results": {"notes": ["Every transition is moved up by 0.33 eV, which makes the least direct gap 1.69 eV, as in HSE06. The band gap in HSE06 is 1.52 eV, and without phonons nothing is absorbed between the two.", "The transition across r²SCAN's least direct gap, at the zone-boundary point k = (0, 0.5, 1), is allowed: its Kane energy 2|p|²/m is 1.55 eV, as a mean over polarisations (1.2 across c and 2.3 along c).", "The polarisations' onsets lie close together: their spread, from where one reaches 1 per μm to where all do, is 0.02 eV.", "Up to 9 eV, the mean ε₂, smoothed by 0.1 eV, has a peak of 18 at 4.1 eV.", "Light of 589 nm lies above the direct gap, so the index there is the real part of a complex one, which we haven't tested and which can change fast with the wavelength. The mean index rises by 0.0400 from 656 to 486 nm, for an Abbe number of 73.0, which doesn't count, since the crystal absorbs at or near those wavelengths.", "Sunlight (AM1.5G) offers 28.2 mA/cm² above the band gap of 1.52 eV, of which a film 500 nm thick on a mirror, with no reflection at its front, absorbs 22.0 by direct transitions. With only the radiative loss of a perfect absorber with that gap, a film's efficiency would be 24.7%."]}, "run_times": {"this_property": ["HSE06 single point with band energies (15 atoms, 4×4×4 k-mesh, bands at 1 k-point): 53 s on 16 vCPUs (Intel Xeon).", "r²SCAN single point with independent-particle optics (15 atoms, 4×4×4 k-mesh, 134 bands, k·p interpolation between the k-points): 87 s on 4 vCPUs (Intel Xeon).", "r²SCAN single point with independent-particle optics (15 atoms, 4×4×4 k-mesh, 1 k-point for the optics, 22 empty bands): 43 s on 4 vCPUs (Intel Xeon).", "Together these used 23 vCPU-minutes."]}}